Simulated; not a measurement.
{"formula": "MgB4", "space_group": "Pnma", "property": "the cohesive energy, and the share of it that comes from correlation", "method": {"name": "AFQMC on cohesion, starting from the crystal as relaxed in r²SCAN", "program": "Our DFT code; VASP 6.6.1", "as_run": ["Our DFT code calculated the energy by auxiliary-field quantum Monte Carlo (AFQMC) for the structure that r²SCAN relaxed, in a supercell of 20 atoms at one k-point, with a basis made from PBEsol's orbitals. VASP carried it to the infinite crystal by the random-phase approximation (RPA) on Hartree–Fock orbitals."], "by_quantity": ["cohesive energy: AFQMC"], "in_general": "Auxiliary-field quantum Monte Carlo (AFQMC), without a constraint, in a supercell of up to 168 electrons, carried to the infinite crystal by Hartree–Fock and the random-phase approximation (RPA). It leaves out vibrations and spin–orbit coupling. Our DFT code does the random walk, with harder atomic datasets than a ground state's, at their own cutoff. VASP gives Hartree–Fock and the RPA. Our own scripts choose the supercells, extrapolate in the basis and the k-mesh, and add the parts.", "caveats": ["The error is judged from tests against measurements, the walk's noise and the supercell's shape."]}, "notes": ["Our DFT code calculated the energy by auxiliary-field quantum Monte Carlo (AFQMC) for the structure that r²SCAN relaxed, in a supercell of 20 atoms at one k-point, with a basis made from PBEsol's orbitals. VASP carried it to the infinite crystal by the random-phase approximation (RPA) on Hartree–Fock orbitals."], "structure": {"cell": {"a": 5.484, "b": 4.38, "c": 7.398}, "sites": [["Mg", "4c", 0.0431, 0.25, 0.1387], ["B", "4c", 0.0521, 0.25, 0.6478], ["B", "4c", 0.2214, 0.25, 0.8477], ["B", "8d", 0.1328, 0.0581, 0.4372]], "relaxed_in": "r²SCAN", "starting_structure": "a measured one from the Crystallography Open Database"}, "values": {"cohesive_energy_by_AFQMC_in_eV_per_atom": 5.25, "correction_by_AFQMC_to_the_cohesive_energy_in_eV_per_atom": -0.22, "share_of_the_cohesive_energy_that_comes_from_correlation_in_%": 28}, "notes_on_the_results": {"notes": ["Cohesive energy by AFQMC: 5.25 ± 0.06 eV per atom, from free atoms that are calculated in the same way, without zero-point motion.", "r²SCAN itself gives 5.47 eV per atom, so the correction by AFQMC is −0.22 ± 0.06.", "On the same structure, Hartree–Fock gives 3.78 eV per atom, and with the RPA's correlation on its orbitals it gives 5.06. The walk adds 0.19 to that, since at a complete basis the RPA overstates the free atoms' correlation more than the crystal's. So correlation gives 28 ± 1% of the cohesive energy.", "The error is judged from tests against measurements, the walk's noise and the supercell's shape. Much of it cancels between two forms of one formula, whose corrections have differed by about 0.02 eV per atom in our runs. The walk had 182 orbitals, and was carried to a complete basis by walking with more for each electron in the same cell. The last part of that way is by a rule that we fitted on smaller crystals and free atoms. It adds 0.21 eV per atom to the walk's correction of the crystal's energy by the RPA, which the free atoms' calculated part largely cancels."], "on_the_method": {"uncertainty_of_the_calculation": {"cohesive energy": "0.06 eV per atom"}}}, "run_times": {"this_calculation": ["Our DFT code, PBEsol ground state (20 atoms, 18 k-points): 2 s on 4 vCPUs (AMD EPYC).", "Our DFT code, free-projection AFQMC energy with its PBEsol orbitals, 2 runs (20 atoms, 1 k-point, 56 correlated electrons): 3.7 min (182 orbitals, statistical error of 0.3 meV per atom) and 18 min (336 orbitals, statistical error of 0.6 meV per atom) on 32 vCPUs (AMD EPYC)."]}}